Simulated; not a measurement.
{"formula": "NaSrP", "space_group": "P-62m", "property": "effective masses", "method": {"name": "r²SCAN+rVV10 without spin–orbit coupling or phonons, as the bare bands' conductivity masses, averaged over each edge's carriers at 300 K", "program": "The DFT code and BoltzTraP2 26.3.1", "known_error": "In our tests against HSE06 with spin–orbit coupling, r²SCAN's mean masses were 8% off for the electrons of 12 semiconductors and 13% off for the holes of nine, which were mostly too light."}, "notes": ["A carrier's mass is the harmonic mean over directions.", "The distance to the next band is the least at one k-point, among the states within 0.1 eV of the edge.", "The remaining notes are on the crystal's structure and ground state.", "The gap in r²SCAN+rVV10 is typically 20 to 30% too narrow, by our tests."], "values": {"electron_mass_mₑ": 0.35, "electron_masses_by_direction_mₑ": {"in the ab plane": 0.87, "along c": 0.16}, "electron_density_of_states_mass_mₑ": 0.45, "effective_density_of_conduction_states_at_300_K_per_cm3": 7.5e+18, "conduction_bottom_at": "Γ", "distance_to_the_next_conduction_band_eV": 0.16, "hole_mass_mₑ": 0.52, "hole_masses_by_direction_mₑ": {"in the ab plane": 1.6, "along c": 0.22}, "hole_density_of_states_mass_mₑ": 0.75, "effective_density_of_valence_states_at_300_K_per_cm3": 1.6e+19, "valence_top_at": "Γ", "distance_to_the_next_valence_band_eV": 0.14}, "structure": {"cell": {"a": 7.631, "c": 4.47}, "sites": [["Na", "3f", 0.2417, 0, 0], ["Sr", "3g", 0.5848, 0, 0.5], ["P", "1b", 0, 0, 0.5], ["P", "2c", "1/3", "2/3", 0]], "relaxed_in": "r²SCAN+rVV10", "starting_structure": "a calculated one from the Materials Project"}, "ground_state": {"method": "r²SCAN+rVV10", "program": "dft", "energy_above_hull_meV_per_atom": 0, "magnetic_order": "none"}, "run_times": {"this_property": ["r²SCAN+rVV10 single point with band energies, 2 runs (9 atoms, 45 k-points): 10 s (bands at 35 k-points) and 15 s (bands at 63 k-points) on 4 vCPUs (AMD EPYC).", "r²SCAN+rVV10 single point with band energies, 4 runs (9 atoms, 45 k-points): from 7 s (bands at 114 k-points) to 11 s (bands at 320 k-points) on 16 vCPUs (AMD EPYC), summing to 38 s.", "BoltzTraP2, band interpolation and Boltzmann transport (9 atoms, 6 bands, 292 irreducible k-points): 17 s on 4 vCPUs (AMD EPYC).", "Together these used 13 vCPU-minutes."]}}